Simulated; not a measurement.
{"formula": "La2YAl", "space_group": "P4mm", "property": "relaxed structure and formation energy", "method": {"name": "r²SCAN", "program": "dft", "known_error": "On alloys and other crystals with few anions or none in our tests, it missed measured formation enthalpies by 0.05 eV per atom and volumes by 1.5% on average. Its competing phases and elements may have used any of our builds. Put on one zero, their energies agreed within 0.13 meV per atom in nine of ten, but about one magnetic run in fifty ended in another state."}, "notes": ["A learned potential took the relaxation's first steps, and DFT finished it. No distortion of lower symmetry was looked for, except any that an order of spins or orbitals brings, so the crystal may be unstable against one.", "The hull is built from a list of measured and predicted phases of these elements, in the same method. Most of those were relaxed by a learned potential and then loosely by DFT, which in a few left the potential's cell as it was.", "In our tests the cohesive energies of 22 transition metals missed by 0.4 eV per atom on average, and a compound carries its elements' errors in proportion.", "The states at the Fermi level are averaged over about 0.1 eV.", "A label such as La1 counts that element's sites, in the structure's order.", "The formation energy is relative to double hcp La, hcp Y (ferromagnetic in r²SCAN, unlike the real metal; the moments lower that metal by about 40 meV per Y atom) and fcc Al.", "Our list of phases has no other structure of this formula, so none was compared.", "r²SCAN can give a metal moments that are too large, or that the real one lacks, and can choose the wrong order."], "structure": {"cell": {"a": 3.747, "c": 8.925}, "sites": [["La", "1a", 0, 0, 0], ["La", "1b", 0.5, 0.5, 0.3014], ["Y", "1a", 0, 0, 0.5853], ["Al", "1b", 0.5, 0.5, 0.775]], "relaxed_in": "r²SCAN", "before_relaxation": {"source": "a calculated one from the Alexandria database", "space_group": "P4mm", "cell": {"a": 3.598, "c": 9.471}, "sites": [["La", "1a", 0, 0, 0], ["La", "1b", 0.5, 0.5, 0.3037], ["Y", "1a", 0, 0, 0.5854], ["Al", "1b", 0.5, 0.5, 0.7806]]}}, "values": {"formation_energy_eV_per_atom": -0.209, "energy_above_hull_meV_per_atom": 48, "cohesive_energy_eV_per_atom": 4.1, "band_gap_eV": 0.0, "states_at_fermi_level_per_eV_per_atom": 0.72, "unenhanced_sommerfeld_coefficient_mJ_per_K2_per_mol_of_atoms": 1.69, "density_g_per_cm3": 5.22, "volume_Å3_per_atom": 31.32, "magnetic_order": "antiferromagnetic", "kind_of_order_is_decided_in_this_method": true, "net_moment_μB_per_formula_unit": 0.0, "dimensions_of_bonding": 3, "is_polar": true, "nearest_neighbours_Å": {"Y–Al": 3.14, "La–Al": 3.32, "La–Y": 3.67}, "neighbours": {"La1": "4 Al at 3.32 Å, 1 Y at 3.70 Å and 8 La (4 at 3.75 and 4 at 3.78 Å)", "La2": "4 Y at 3.67 Å and 8 La (4 at 3.75 and 4 at 3.78 Å)", "Y": "4 Al at 3.14 Å, 5 La (4 at 3.67 and 1 at 3.70 Å) and 4 Y at 3.75 Å", "Al": "4 Y at 3.14 Å and 4 La at 3.32 Å"}, "shortest_distances_of_other_pairs_Å": {"Al–Al": 3.75}, "lowest_mixture_of_other_formulas": [{"formula": "La3Al", "space_group": "P6_3/mmc", "share_of_atoms": 0.667, "formation_energy_eV_per_atom": -0.259, "structure_is_from": "the Materials Project"}, {"formula": "Y2Al", "space_group": "Pnma", "share_of_atoms": 0.25, "formation_energy_eV_per_atom": -0.336, "structure_is_from": "the Materials Project"}, {"formula": "Y", "share_of_atoms": 0.083}], "energy_above_that_mixture_meV_per_atom": 48}, "run_times": {"relaxation_and_ground_state": ["The learned potential PET-MAD, first guess at the structure, which DFT may not use (4 atoms): 13 s on 4 vCPUs (AMD EPYC).", "r²SCAN single point, 13 runs: from 7 s (4 atoms, 256 k-points, light settings) to 32 s (8 atoms, 128 k-points, spin-polarised, light settings) on 4 vCPUs (AMD EPYC), summing to 4.3 min.", "r²SCAN single point (8 atoms, 900 k-points, spin-polarised): 26 s on 16 vCPUs (AMD EPYC).", "r²SCAN relaxation, 2 runs (4 atoms, spin-polarised): 28 s (294 k-points, 4 steps) and 46 s (300 k-points, 6 steps) on 4 vCPUs (AMD EPYC).", "r²SCAN relaxation, 2 runs (4 atoms, spin-polarised): 34 s (1,800 k-points, 5 steps) and 37 s (1,620 k-points, 4 steps) on 16 vCPUs (AMD EPYC).", "r²SCAN single point with band energies (8 atoms, 900 k-points, bands at 124 k-points, spin-polarised): 38 s on 16 vCPUs (AMD EPYC).", "Together these used 59 vCPU-minutes."]}}